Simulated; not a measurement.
{"formula": "Au9Zn4", "space_group": "I4/m", "property": "optical response and colour of a metal", "method": {"name": "r²SCAN", "program": "dft", "known_error": "In our tests on 21 metals, its reflectance near 633 nm missed the measured one by 4 percentage points in the median, but by 19 to 28 in copper, TiN and AuAl₂, and in an earlier test by 38 in VN."}, "notes": ["The spectrum is that of independent particles, without local fields or spin–orbit coupling. The free electrons' damping isn't calculated, but taken as 0.1 eV. The transitions between bands are smeared by 0.1 eV, and their lifetimes, which would smooth peaks and dips, are left out.", "A reflectance is a flat surface's at normal incidence, and the colour is that of its mirror reflection in daylight. They and ε are means over polarisations. The film is free-standing and has that mean ε, and the sunlight is AM1.5G. The sphere is far smaller than the wavelength, and a value for a range is a mean over photon energy.", "r²SCAN puts the filled d bands of Au too high, so any transitions from them begin too low, in a true metal by some tenths of an eV.", "The lowest plasmon is taken as the first energy at which ε₁ rises through zero with an ε₂ under 2, or under 5 if that zero is sharp."], "structure": {"cell": {"a": 10.205, "c": 4.102}, "sites": [["Au", "2a", 0, 0, 0], ["Au", "8h", 0.0918, 0.3827, 0], ["Au", "8h", 0.3099, 0.5694, 0], ["Zn", "8h", 0.1345, 0.7658, 0]], "relaxed_in": "r²SCAN", "starting_structure": "a calculated one from the Open Quantum Materials Database"}, "values": {"unscreened_plasma_energy_of_free_electrons_eV": 7.69, "least_unscreened_plasma_energy_over_polarisations_eV": 7.46, "polarisation_of_plasmon_and_onset": "none, as they are those of the mean ε", "lowest_plasmon_eV": null, "interband_onset_eV": null, "reflectance_percent": {"450 nm": 60, "550 nm": 68, "633 nm": 78, "650 nm": 81}, "permittivity_at_633_nm": {"ε1": -13, "ε2": 7.6}, "interband_ε2": {"0.5 eV": 94, "0.75 eV": 38, "1 eV": 19, "1.25 eV": 12, "1.5 eV": 8.2, "2 eV": 7.1, "3 eV": 7.1, "5 eV": 4.5}, "plasmonic_quality_−ε1/ε2_at_633_nm": 1.8, "colour_CIELAB": {"L*": 86, "a*": 3, "b*": 8, "C*": 8}, "sunlight_absorbed_by_an_opaque_piece_percent": 20, "daylight_through_a_10_nm_film_percent": 37, "width_of_hyperbolic_range_eV": 0.0, "absorption_of_a_small_sphere_in_water_um2_per_um3": {"400 to 700 nm": 25, "700 to 1350 nm": 1.5}, "mean_interband_ε2_from_800_to_2500_nm": 27}, "ground_state": {"method": "r²SCAN", "program": "dft", "energy_above_hull_meV_per_atom": 11, "magnetic_order": "none"}, "notes_on_the_results": {"notes": ["The free electrons' plasma energy is 7.69 eV (7.5 across c and 8.1 along c). The mean ε₁ first rises through zero at 5.76 eV, but with an ε₂ of 4.3 that is too damped to count as a plasmon. With such a loss a zero counts only if its width is under a fifth of its energy, and this one's width is more than that energy. The mean ε has no plasmon up to 23 eV.", "Up to 8 eV, the mean ε₂ of the transitions between bands has a local peak of 8.6 at 2.3 eV. It is already over 1 at 0.3 eV, the lowest energy that is looked at, so no onset is given.", "The absorption of a small sphere of it in water has no strong, clear peak between 0.5 and 5 eV, but rises to 87 μm² per μm³ by 5 eV. The sphere's plasmon needs ε₁ near −3.5 and a small ε₂.", "From 7.76 eV to 7.95 eV, ε₁ is negative for one polarisation and positive for another, and that is the widest of several such stretches. But to count as hyperbolic it has to be larger in size than ε₂ in both, and no such range is 0.05 eV wide. Within that stretch it comes nearest at 7.88 eV, where ε is 0.18 + 3.7i across c and −0.01 + 3.6i along c."]}, "run_times": {"this_property": ["r²SCAN single point with independent-particle optics (13 atoms, 324 k-points, 162-point k-mesh for the optics, 177 bands, k·p interpolation between the k-points): 2.3 min on 4 vCPUs (Intel Xeon)."]}}